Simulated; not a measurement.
{"formula": "AgGa2Sn", "space_group": "C2/c", "property": "optical response and colour of a metal", "method": {"name": "r²SCAN", "program": "dft", "known_error": "In our tests on 21 metals, its reflectance near 633 nm missed the measured one by 4 percentage points in the median, but by 19 to 28 in copper, TiN and AuAl₂, and in an earlier test by 38 in VN."}, "notes": ["The spectrum is that of independent particles, without local fields or spin–orbit coupling. The free electrons' damping isn't calculated, but taken as 0.1 eV. The transitions between bands are smeared by 0.1 eV, and their lifetimes, which would smooth peaks and dips, are left out.", "A reflectance is a flat surface's at normal incidence, and the colour is that of its mirror reflection in daylight. They and ε are means over polarisations. The film is free-standing and has that mean ε, and the sunlight is AM1.5G. The sphere is far smaller than the wavelength, and a value for a range is a mean over photon energy.", "r²SCAN puts the filled d bands of Ag too high, so any transitions from them begin too low, in a true metal by some tenths of an eV.", "The lowest plasmon is taken as the first energy at which ε₁ rises through zero with an ε₂ under 2, or under 5 if that zero is sharp. The strongest peak of energy loss can lie far higher. Over 8 eV ε₁ often grazes zero, so the plasmon can be many eV wide, and another zero could have counted. Its energy hasn't been tested against measurement.", "The remaining notes are on the crystal's structure and ground state.", "r²SCAN puts grey tin, the reference for Sn, about 0.1 eV per atom too far below white tin, the metal (against the real difference in Mehl et al., arXiv:2010.07168). So a metal's formation energy can be about 0.1 eV too high for each Sn atom, as our fit to measured intermetallics also finds, with a wide scatter. That changes its energy above the hull only where elemental Sn is a competing phase."], "values": {"unscreened_plasma_energy_of_free_electrons_eV": 7.09, "least_unscreened_plasma_energy_over_polarisations_eV": 5.2, "polarisation_of_plasmon_and_onset": "in the direction in which the crystal conducts best", "lowest_plasmon_eV": 12.63, "interband_onset_eV": null, "reflectance_percent": {"450 nm": 81, "550 nm": 80, "633 nm": 81, "650 nm": 81}, "permittivity_at_633_nm": {"ε1": -30, "ε2": 24}, "interband_ε2": {"0.5 eV": 178, "0.75 eV": 99, "1 eV": 68, "1.25 eV": 44, "1.5 eV": 35, "2 eV": 22, "3 eV": 8.6, "5 eV": 3.0}, "plasmonic_quality_−ε1/ε2_at_633_nm": 1.3, "colour_CIELAB": {"L*": 92, "a*": 0, "b*": 0, "C*": 0}, "sunlight_absorbed_by_an_opaque_piece_percent": 17, "daylight_through_a_10_nm_film_percent": 15, "width_of_hyperbolic_range_eV": 0.0, "absorption_of_a_small_sphere_in_water_um2_per_um3": {"400 to 700 nm": 7.2, "700 to 1350 nm": 1.7}, "mean_interband_ε2_from_800_to_2500_nm": 76}, "structure": {"cell": {"a": 6.62, "b": 11.276, "c": 5.484, "beta": 125.67}, "sites": [["Ag", "4e", 0, 0.0123, 0.25], ["Ga", "8f", 0.0744, 0.2092, 0.0346], ["Sn", "4e", 0, 0.4261, 0.25]], "relaxed_in": "r²SCAN", "starting_structure": "a calculated one from the Alexandria database"}, "ground_state": {"method": "r²SCAN", "program": "dft", "energy_above_hull_meV_per_atom": 130, "magnetic_order": "none"}, "notes_on_the_results": {"notes": ["The free electrons' plasma energy is 7.09 eV (8.1 at 27° from a, 7.6 at 63° from c and 5.2 along b). The plasmon is given for light polarised in the direction in which the crystal conducts best. With the transitions between bands, the lowest plasmon lies at 12.63 eV, where that polarisation's ε₁ rises through zero and ε₂, with the free electrons' part, is 0.57.", "For light polarised in the direction in which the crystal conducts best, the ε₂ of the transitions between bands is already over 1 at 0.3 eV, the lowest energy that is looked at, so no onset is given. A clear window, in which it stays under 1 just above the plasmon, is looked for only where the plasmon lies under 5 eV.", "At 633 nm, by axis, ε is −39 + 17i at 22° from a, −28 + 26i at 58° from c and −23 + 28i along b. Depending on the polarisation, the reflectance runs from 76 to 88%, a contrast of 13 points by the unrounded values.", "The absorption of a small sphere of it in water has no strong, clear peak between 0.5 and 5 eV, but rises to 134 μm² per μm³ by 5 eV. The sphere's plasmon needs ε₁ near −3.5 and a small ε₂."]}, "run_times": {"this_property": ["r²SCAN single point with independent-particle optics (8 atoms, 360 k-points, 109 bands, k·p interpolation between the k-points): 3.8 min on 4 vCPUs (Intel Xeon)."]}}